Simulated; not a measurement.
{"formula": "Na2ZnB2O5", "space_group": "C2/c", "property": "electric field gradients and quadrupole couplings", "method": {"name": "r²SCAN", "program": "dft", "known_error": "In our tests on 74 crystals, 83 quadrupole couplings of various elements lay typically 10% from the measured ones, and within 25% four times in five, though small ones can be far off."}, "notes": ["The gradients are for atoms at rest. Vzz is the tensor's principal value of largest size. A coupling is the size of eQVzz/h, for the isotope's tabulated quadrupole moment Q (Stone, IAEA, INDC(NDS)-0833, 2021). A site's number counts its element's sites in the structure's order.", "The remaining notes are on the crystal's structure and ground state.", "The gap in r²SCAN is typically 20 to 30% too narrow, by our tests."], "caution": "Some of these results are doubtful; see the notes after them.", "structure": {"cell": {"a": 5.892, "b": 8.914, "c": 9.309, "beta": 96.92}, "sites": [["Na", "8f", 0.0128, 0.2106, 0.0693], ["Zn", "4e", 0, 0.7829, 0.25], ["B", "8f", 0.1609, 0.5011, 0.6659], ["O", "4e", 0, 0.4346, 0.25], ["O", "8f", 0.1712, 0.3518, 0.6409], ["O", "8f", 0.1958, 0.1, 0.8898]], "relaxed_in": "r²SCAN", "starting_structure": "a calculated one from the Open Quantum Materials Database"}, "values": {"sites": {"Na": {"Vzz_1e21_V_per_m2": -1.64, "asymmetry": 0.84, "isotope": "23Na", "quadrupole_coupling_size_MHz": 4.13, "highest_NQR_line_MHz": 2.29}, "Zn": {"Vzz_1e21_V_per_m2": 1.84, "asymmetry": 0.2, "isotope": "67Zn", "quadrupole_coupling_size_MHz": 5.43, "highest_NQR_line_MHz": 1.62}, "B": {"Vzz_1e21_V_per_m2": 2.63, "asymmetry": 0.42, "Vzz_axis": "at 90° to its shortest bond (to O)", "isotope": "11B", "quadrupole_coupling_size_MHz": 2.58, "highest_NQR_line_MHz": 1.33}, "O1": {"Vzz_1e21_V_per_m2": 8.87, "asymmetry": 0.45, "isotope": "17O", "quadrupole_coupling_size_MHz": 5.49, "highest_NQR_line_MHz": 1.59}, "O2": {"Vzz_1e21_V_per_m2": 5.32, "asymmetry": 0.9, "isotope": "17O", "quadrupole_coupling_size_MHz": 3.29, "highest_NQR_line_MHz": 0.886}, "O3": {"Vzz_1e21_V_per_m2": -7.65, "asymmetry": 0.63, "isotope": "17O", "quadrupole_coupling_size_MHz": 4.73, "highest_NQR_line_MHz": 1.33}}}, "ground_state": {"method": "r²SCAN", "program": "dft", "energy_above_hull_meV_per_atom": 16, "magnetic_order": "none"}, "notes_on_the_results": {"notes": ["By Löwdin's projections, B's p orbital along the axis of Vzz holds 0.56 electrons, and the two across it 0.63 each on average. These counts move charge from anions to cations, so they compare only between sites with like neighbours, and to about 0.03 electron. In our tests an imbalance of under 0.2 electron followed the gradient poorly.", "Where the asymmetry is near 1, Vzz's sign and axis say little."]}, "run_times": {"this_property": ["r²SCAN single point with electric field gradients (20 atoms, 180 k-points): 8 s on 16 vCPUs (Intel Xeon).", "r²SCAN single point (20 atoms, 180 k-points): 12 s on 16 vCPUs (Intel Xeon).", "Together these used 5.3 vCPU-minutes."]}}